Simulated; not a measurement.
{"material": "amorphous SiO₂/largely crystalline HfO₂ with an oxide layer of 50% Dy and 50% In, at 3.6×10¹⁴ cations/cm²", "family": "thinner and thicker dipole layers between amorphous silica and largely crystalline hafnia", "design": {"dopant": "Dy", "codopant": "In", "share": 50, "cations": 4}, "added_cations_1e14_per_cm2": {"Dy": 1.81, "In": 1.81}, "method": "Learned potentials made this structure. NEP89 quenched the two films, and PET-MAD relaxed them, and then, with every mass set to 25 u, melted the middle of the stack at 5000 K, held it at 3200 K for 4.5 ps, cooled it to 1400 K in 9 ps and then to 100 K, and relaxed it. r²SCAN in our DFT code at 500 eV (PAW, Γ point, dipole correction) then relaxed it for up to 12 steps, towards 0.12 eV/Å. Atoms tagged 0 stayed where the potentials put them, and those tagged 2 moved as one body. The undoped stacks' and crystalline oxides' values were calculated beforehand in our DFT code, with the same PAW files. A threshold shift is the vacuum step of a blank, which is the same stack with a layer of HfO₂, less this stack's. The learned potential is poor for open 4f shells, so it melted Y in place of Dy, and only the DFT relaxation tells the two apart. There Dy is trivalent, with its 4f electrons held in the core, so their levels are left out of the gap. The blank's layer has as many cations as this one. What HSE06 adds to the blank is taken from a blank with eight. No cell was tested for whether bonds still join the silica to the hafnia.", "check_against_measurements": "At this dose the method failed its check. With La, Al and Y, mean shifts from the blank were 0.165 V off, where predicting no shift gives 0.166, though the three came out in the measured order. From the stack with no layer, which wasn't the check's zero, they were 0.05 V off. The measured values were interpolated or scaled from other doses, and the other elements and quantities are unchecked at this one. Measured with Dy alone, in other stacks: about −0.25 V from a 1 nm cap, of which an unknown share reached the interface (Van Elshocht et al., Journal of Vacuum Science and Technology B 27, 209, 2009). No measured shift was compared for In.", "limits": "There is no silicon channel, gate metal or fixed charge, and the layer was put at the interface by hand. The potentials have no explicit long-range electrostatics. PET-MAD's energies favour large dipoles more than r²SCAN's do, so it probably exaggerates differences between layers. The slab's free faces can set its gap. The melt's height is fixed by an assumed volume for each oxide, which the added thickness mostly repeats.", "note": "This is one small glass. Its step scatters from glass to glass by 0.6 to 1.2 V, depending on the layer, so only the mean of many is a prediction. A state's shares are as our DFT code divides it among the atoms, and another division would give other shares.", "caution": "Some of these results are doubtful; see the notes after them.", "zero_of_the_shifts": "The blank only adds HfO₂ to HfO₂, which should shift nothing, yet its vacuum step lies 0.21 ± 0.05 V from that of the stack with no layer, for an unknown cause. So the zero of these shifts is unsure by about that much, and those from the blank were mostly more negative than the measured ones. This layer's mean shift is negative from the blank and positive from the stack with no layer, so the calculation doesn't show which way it moves a threshold.", "threshold_shift_of_all_cells_V": {"mean": -0.118, "standard_error": 0.064, "cells": 128, "mean_from_the_stack_with_no_layer": 0.095}, "r2SCAN": {"vacuum_step_hafnia_less_silica_eV": -2.372, "slab_gap_eV": 3.182, "highest_filled_state_shares": {"Si": 0.02, "O": 0.95, "Hf": 0.03, "In": 0.0, "Dy": 0.0}, "lowest_empty_state_shares": {"Si": 0.02, "O": 0.48, "Hf": 0.18, "In": 0.32, "Dy": 0.0}, "threshold_shift_V": 0.156, "largest_force_left_eV_per_angstrom": 0.651, "dopants": {"Dy": {"effective_coordination_number": 4.45, "oxygen_bond_angstrom": 2.237, "share_of_its_oxygens_on_Si": 0.56, "share_of_its_oxygens_on_Hf": 0.78}, "In": {"effective_coordination_number": 4.53, "oxygen_bond_angstrom": 2.132, "share_of_its_oxygens_on_Si": 0.5, "share_of_its_oxygens_on_Hf": 0.6}}, "Si_O_Si_bridges": 39, "oxygens_on_one_Si": 18, "O_O_bonds": 0}, "structure_from_the_learned_potentials": {"cell_angstrom": [10.5, 10.5, 28.0], "elements": "Si O Si Si Si O O Si O O Si O O O O O Si O Si O O O O Si O Si Si O O O O Si O O O Si Si Si O O O Si Si Si Si O Si O O O O O O Si O O Si O O O O O O O O O Si O O Si O O Hf Hf O O O O Hf O Hf O O O O O O O Hf O O O O Hf Hf O O O Hf Hf O O Hf Hf O O O Hf O O O O O O O Hf Hf O Hf O O O O O O O O Hf O Hf O Hf Hf O O Hf O Hf O Hf O Hf Hf O O O O O O In O Dy In Dy", "tags": "0001010000011000011101010110001101000011101101101010110000110100111010112122212111221112112122221221222122112211222122111122111212112112212211111111111111", "positions_angstrom": [[4.517, 4.554, 6.184], [3.075, 4.313, 6.878], [4.161, 9.939, 6.201], [5.44, 10.219, 11.012], [8.043, 7.101, 6.267], [4.196, 0.419, 10.227], [4.951, 3.144, 5.528], [3.866, 0.668, 8.682], [1.1, 3.578, 8.544], [8.564, 9.489, 8.633], [5.426, 1.963, 6.545], [8.987, 0.974, 10.744], [8.35, 10.363, 14.68], [9.339, 2.092, 8.272], [1.422, 2.11, 6.437], [8.844, 5.83, 5.67], [1.598, 0.598, 7.018], [1.634, 6.655, 16.505], [0.466, 3.213, 13.771], [6.73, 0.036, 10.089], [9.036, 8.365, 6.329], [4.989, 6.304, 12.157], [6.899, 2.22, 7.11], [5.539, 7.986, 15.671], [2.257, 0.732, 8.496], [4.712, 7.142, 10.78], [8.279, 10.146, 10.095], [7.51, 6.721, 7.764], [4.508, 1.939, 7.899], [8.569, 0.456, 6.376], [10.393, 9.835, 12.74], [9.87, 8.462, 12.004], [5.689, 4.797, 7.291], [6.755, 3.1, 14.472], [2.621, 10.382, 5.982], [6.006, 6.187, 8.063], [9.541, 4.578, 6.386], [8.461, 1.982, 6.891], [3.127, 7.494, 10.599], [5.536, 6.307, 9.619], [8.673, 8.835, 10.998], [9.264, 9.726, 7.165], [2.002, 6.798, 11.621], [9.587, 9.508, 14.142], [1.624, 3.633, 6.991], [7.491, 2.962, 11.894], [8.988, 2.454, 11.442], [5.227, 0.574, 5.73], [5.462, 8.571, 11.067], [0.638, 4.596, 6.127], [0.509, 7.507, 11.399], [5.017, 7.252, 7.343], [10.043, 2.534, 12.62], [3.261, 6.21, 16.444], [9.304, 4.631, 8.02], [4.519, 5.859, 5.193], [5.155, 7.275, 5.716], [0.322, 10.137, 7.21], [5.505, 0.345, 12.458], [8.679, 4.049, 16.415], [6.736, 7.377, 5.332], [6.236, 8.981, 16.774], [4.384, 8.617, 5.295], [4.37, 9.854, 7.841], [5.632, 8.686, 14.226], [9.556, 3.567, 10.41], [6.646, 3.825, 12.981], [8.979, 3.137, 5.869], [0.27, 9.429, 15.249], [10.008, 3.449, 8.905], [2.438, 6.852, 13.179], [5.02, 3.661, 12.802], [3.759, 2.785, 21.287], [8.964, 3.266, 18.357], [9.003, 1.374, 20.801], [3.762, 1.412, 22.761], [2.012, 3.903, 20.984], [2.374, 1.637, 17.887], [0.261, 2.788, 21.282], [7.11, 0.154, 18.649], [4.378, 1.972, 17.237], [7.145, 3.316, 19.198], [5.508, 1.374, 20.801], [3.757, 6.672, 22.732], [1.97, 9.564, 17.246], [9.478, 6.874, 16.545], [5.947, 1.18, 16.131], [2.014, 9.159, 20.973], [5.48, 4.705, 18.792], [9.001, 8.03, 13.422], [7.26, 4.233, 22.805], [0.216, 2.847, 19.254], [3.756, 4.23, 22.807], [0.263, 8.042, 21.253], [5.508, 5.381, 22.37], [9.008, 3.9, 20.99], [7.282, 5.252, 13.43], [3.766, 9.468, 22.791], [9.013, 0.118, 22.378], [0.441, 8.326, 16.965], [5.508, 3.9, 20.995], [0.262, 4.233, 22.799], [7.263, 8.039, 21.257], [0.019, 5.13, 16.126], [0.259, 6.672, 22.725], [5.505, 6.628, 20.779], [3.461, 1.592, 15.487], [8.732, 6.747, 18.46], [5.517, 9.157, 20.976], [2.012, 6.632, 20.774], [0.176, 2.204, 14.986], [4.0, 3.198, 19.104], [7.257, 1.414, 22.762], [0.264, 9.47, 22.791], [0.262, 1.414, 22.752], [9.124, 10.19, 19.056], [3.764, 8.04, 21.254], [7.257, 6.673, 22.733], [3.26, 4.939, 13.131], [3.756, 8.625, 19.234], [6.42, 6.621, 15.433], [1.426, 3.969, 16.754], [9.004, 6.629, 20.775], [7.266, 9.469, 22.796], [4.099, 7.625, 16.301], [9.842, 5.116, 18.406], [4.458, 0.383, 18.405], [2.011, 5.381, 22.363], [3.759, 5.569, 17.901], [7.257, 2.786, 21.288], [6.989, 5.707, 17.891], [7.637, 0.231, 16.526], [9.01, 5.38, 22.365], [0.474, 0.074, 19.201], [9.047, 9.313, 17.267], [5.515, 0.118, 22.38], [2.016, 1.376, 20.799], [6.911, 4.692, 15.809], [9.012, 9.158, 20.973], [2.015, 0.118, 22.377], [10.462, 4.714, 14.218], [2.455, 10.351, 18.994], [5.633, 9.275, 18.704], [3.608, 5.296, 15.157], [2.209, 5.214, 11.378], [5.539, 3.742, 16.969], [8.992, 1.408, 17.528], [2.049, 3.361, 13.424], [10.363, 8.015, 18.993], [1.997, 3.735, 18.638], [7.314, 8.097, 19.224], [5.102, 1.586, 14.056], [6.613, 7.207, 13.205], [1.441, 0.986, 16.006]]}, "structure_after_r2SCAN": {"cell_angstrom": [10.5, 10.5, 28.0], "elements": "Si O Si Si Si O O Si O O Si O O O O O Si O Si O O O O Si O Si Si O O O O Si O O O Si Si Si O O O Si Si Si Si O Si O O O O O O Si O O Si O O O O O O O O O Si O O Si O O Hf Hf O O O O Hf O Hf O O O O O O O Hf O O O O Hf Hf O O O Hf Hf O O Hf Hf O O O Hf O O O O O O O Hf Hf O Hf O O O O O O O O Hf O Hf O Hf Hf O O Hf O Hf O Hf O Hf Hf O O O O O O In O Dy In Dy", "tags": "0001010000011000011101010110001101000011101101101010110000110100111010112122212111221112112122221221222122112211222122111122111212112112212211111111111111", "positions_angstrom": [[4.517, 4.554, 6.184], [3.075, 4.313, 6.878], [4.161, 9.939, 6.201], [5.464, 10.045, 11.099], [8.043, 7.101, 6.267], [4.426, 0.424, 10.175], [4.951, 3.144, 5.528], [3.866, 0.668, 8.682], [1.1, 3.578, 8.544], [8.564, 9.489, 8.633], [5.426, 1.963, 6.545], [9.38, 0.666, 10.724], [8.698, 9.552, 14.898], [9.339, 2.092, 8.272], [1.422, 2.11, 6.437], [8.844, 5.83, 5.67], [1.598, 0.598, 7.018], [1.938, 5.61, 16.727], [1.118, 2.337, 13.728], [6.995, -0.223, 10.592], [9.036, 8.365, 6.329], [5.368, 6.059, 12.192], [6.899, 2.22, 7.11], [5.835, 7.086, 15.972], [2.257, 0.732, 8.496], [4.873, 6.906, 10.875], [8.502, 9.901, 10.197], [7.51, 6.721, 7.764], [4.508, 1.939, 7.899], [8.569, 0.456, 6.376], [10.653, 9.188, 12.856], [10.093, 7.94, 11.961], [5.689, 4.797, 7.291], [6.831, 2.431, 14.632], [2.621, 10.382, 5.982], [6.006, 6.187, 8.063], [9.541, 4.578, 6.386], [8.461, 1.982, 6.891], [3.255, 6.932, 10.795], [5.634, 6.172, 9.628], [9.067, 8.495, 10.869], [9.264, 9.726, 7.165], [2.199, 6.195, 11.815], [9.883, 8.736, 14.23], [1.624, 3.633, 6.991], [7.992, 2.406, 12.188], [9.426, 2.115, 11.467], [5.227, 0.574, 5.73], [5.321, 8.438, 10.941], [0.638, 4.596, 6.127], [0.697, 6.859, 11.532], [5.017, 7.252, 7.343], [10.69, 2.154, 12.421], [3.579, 5.256, 16.668], [9.304, 4.631, 8.02], [4.519, 5.859, 5.193], [5.155, 7.275, 5.716], [0.322, 10.137, 7.21], [5.248, 0.001, 12.615], [9.005, 3.137, 16.594], [6.736, 7.377, 5.332], [6.56, 8.072, 17.069], [4.384, 8.617, 5.295], [4.37, 9.854, 7.841], [5.948, 7.808, 14.551], [9.674, 3.369, 10.466], [7.014, 3.214, 13.18], [8.979, 3.137, 5.869], [0.519, 8.324, 15.282], [10.008, 3.449, 8.905], [2.718, 6.259, 13.356], [5.419, 3.297, 12.807], [4.167, 1.742, 21.546], [9.396, 2.267, 18.547], [9.41, 0.331, 21.061], [4.169, 0.369, 23.021], [2.419, 2.86, 21.244], [2.748, 0.678, 18.288], [0.668, 1.745, 21.542], [7.549, -0.742, 18.85], [4.746, 0.989, 17.472], [7.572, 2.328, 19.436], [5.915, 0.331, 21.06], [4.164, 5.629, 22.992], [2.169, 8.703, 17.434], [9.792, 5.871, 16.76], [6.249, 0.3, 16.297], [2.422, 8.116, 21.232], [5.9, 3.662, 19.095], [9.149, 7.418, 13.31], [7.667, 3.19, 23.065], [0.602, 1.871, 19.521], [4.164, 3.187, 23.067], [0.67, 7.0, 21.513], [5.915, 4.338, 22.63], [9.416, 2.857, 21.25], [7.694, 4.598, 13.693], [4.173, 8.426, 23.051], [9.42, -0.925, 22.638], [0.73, 7.393, 17.019], [5.915, 2.857, 21.255], [0.669, 3.19, 23.059], [7.67, 6.996, 21.517], [0.358, 4.132, 16.314], [0.666, 5.629, 22.984], [5.913, 5.584, 21.038], [3.604, 0.84, 15.878], [9.136, 5.742, 18.702], [5.924, 8.114, 21.236], [2.419, 5.589, 21.034], [0.857, 1.071, 14.659], [4.396, 2.22, 19.39], [7.664, 0.372, 23.022], [0.671, 8.427, 23.051], [0.669, 0.371, 23.012], [9.482, 9.072, 19.286], [4.171, 6.997, 21.514], [7.664, 5.63, 22.993], [3.634, 4.416, 13.214], [4.164, 7.624, 19.492], [6.684, 5.713, 15.81], [1.43, 2.681, 17.021], [9.411, 5.586, 21.035], [7.674, 8.426, 23.056], [4.389, 6.695, 16.611], [10.25, 4.131, 18.624], [4.808, -0.62, 18.633], [2.419, 4.338, 22.623], [3.978, 4.469, 18.084], [7.664, 1.743, 21.548], [7.342, 4.751, 18.215], [7.924, -0.653, 16.719], [9.417, 4.337, 22.625], [0.8, -0.913, 19.511], [9.441, 8.407, 17.414], [5.922, -0.925, 22.64], [2.423, 0.333, 21.059], [7.205, 3.819, 16.102], [9.419, 8.114, 21.233], [2.422, -0.925, 22.637], [11.127, 3.741, 14.452], [2.774, 9.343, 19.216], [6.022, 8.372, 19.008], [3.944, 4.448, 15.304], [2.444, 4.598, 11.607], [5.908, 2.788, 17.261], [9.457, 0.512, 17.556], [2.743, 2.575, 13.462], [10.694, 7.048, 19.173], [2.385, 2.756, 18.845], [7.783, 7.203, 19.478], [4.82, 1.331, 14.12], [7.012, 6.519, 13.39], [1.491, 0.332, 16.481]]}, "notes_on_the_results": {"known_limit": "Where our DFT code holds a lanthanide's 4f shell in the core, it uses pslibrary's PAW files with an added f projector. That projector was set by agreement with VASP, so a repeat in VASP isn't wholly independent. "}, "run_times": ["melt and quench of 2 cells with the learned potential PET-MAD, 64 runs (154 atoms): 1,740 to 5,097 s each on 4 vCPUs (AMD EPYC, Intel Xeon).", "r²SCAN relaxation in our DFT code, 128 runs (154 atoms): 79 to 1,364 s each on 16 vCPUs (AMD EPYC, Intel Xeon).", "HSE06 single point in our DFT code, 4 runs (154 atoms): 399 to 471 s each on 16 vCPUs (AMD EPYC)."]}